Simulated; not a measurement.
{"formula": "C9H6CoN8O2", "space_group": "C2", "property": "Bader charges", "method": {"name": "r²SCAN+rVV10, with Bader's analysis of the density", "program": "our DFT code", "known_error": "In our tests on over 100 crystals, our DFT code's and VASP's mean charges of an element differed by 0.01 e in the median, and by about 0.3 e at most, in perchlorates, where our DFT code's match a calculation with all the electrons."}, "notes": ["Sites are numbered by element in the order of the structure's list, and are given only where an element's atoms differ by 0.05 e or more.", "A Bader charge is not an oxidation state: in a salt it's usually smaller, and in an alloy it also counts how the atoms share the space.", "Our own script averages the atoms' charges, and gives any maximum of the density on a bond between two like atoms of a non-metal or metalloid to those atoms.", "The remaining notes are on the crystal's structure and ground state.", "Without a U, the gap in r²SCAN+rVV10 of a compound with moments on an open d shell can be several times too narrow.", "r²SCAN+rVV10 can choose the wrong magnetic order, or give one to a crystal that really has none."], "caution": "The crystal's structure or ground state is in some doubt; see the notes after the results.", "structure": {"cell": {"a": 15.966, "b": 9.404, "c": 7.512, "beta": 106.04}, "sites": [["Co", "2a", 0, 0.0036, 0], ["Co", "2b", 0, 0.505, 0.5], ["C", "4c", 0.0025, 0.703, 0.1537], ["C", "4c", 0.0029, 0.3048, 0.1542], ["C", "4c", 0.106, 0.973, 0.7079], ["C", "4c", 0.1114, 0.9734, 0.4048], ["C", "4c", 0.1942, 0.3623, 0.8293], ["C", "4c", 0.2079, 0.3152, 0.5337], ["C", "4c", 0.2435, 0.2454, 0.9002], ["C", "4c", 0.2411, 0.7, 0.398], ["C", "4c", 0.2382, 0.7052, 0.9034], ["O", "4c", 0.1315, 0.5119, 0.5871], ["O", "4c", 0.1792, 0.5513, 0.1555], ["N", "2a", 0, 0.2383, 0], ["N", "2a", 0, 0.7703, 0], ["N", "4c", 0.0044, 0.6573, 0.2989], ["N", "4c", 0.005, 0.3505, 0.2996], ["N", "4c", 0.087, 0.0023, 0.843], ["N", "4c", 0.0977, 0.0034, 0.2479], ["N", "4c", 0.1351, 0.931, 0.5736], ["N", "4c", 0.1764, 0.3966, 0.6485], ["N", "4c", 0.2241, 0.6624, 0.2162], ["H", "4c", 0.1696, 0.4335, 0.916], ["H", "4c", 0.1923, 0.3506, 0.3916], ["H", "4c", 0.2227, 0.1124, 0.1104], ["H", "4c", 0.1697, 0.6787, 0.8437], ["H", "4c", 0.2557, 0.7936, 0.8275], ["H", "4c", 0.21, 0.6348, 0.4803]], "relaxed_in": "r²SCAN+rVV10", "starting_structure": "a measured one from the Crystallography Open Database"}, "values": {"mean_charges_e": {"Co": 1.45, "C": 1.0, "O": -0.62, "N": -1.25, "H": 0.14}, "charges_of_unlike_sites_e": {"Co1": 1.42, "Co2": 1.48, "C1": 1.75, "C2": 1.75, "C3": 1.79, "C4": 1.79, "C5": 0.48, "C6": 0.49, "C7": 0.46, "C8": 0.45, "C9": 0.0, "O1": -0.65, "O2": -0.58, "N1": -1.5, "N2": -1.5, "N3": -1.37, "N4": -1.38, "N5": -1.41, "N6": -1.41, "N7": -1.54, "N8": -0.74, "N9": -0.64, "H1": 0.2, "H2": 0.17, "H3": 0.08, "H4": 0.1, "H5": 0.05, "H6": 0.21}, "mean_basin_volumes_Å3": {"Co": 9.0, "C": 8.4, "O": 14.6, "N": 15.6, "H": 5.1}}, "ground_state": {"method": "r²SCAN+rVV10", "program": "our DFT code", "energy_above_hull_meV_per_atom": 402, "magnetic_order": "antiferromagnetic", "kind_of_order_is_decided_in_this_method": false}, "notes_on_the_results": {"notes": ["The remaining notes are on the crystal's structure and ground state.", "Its volume ends 5% smaller than in the measured structure from which it began. The calculation leaves out thermal and zero-point expansion.", "In its magnetic order, a distortion shifts atoms by up to 0.03 Å, which is averaged out in the structure that is given."]}, "run_times": {"this_property": ["Our DFT code, r²SCAN+rVV10 single point with Bader charges (104 atoms, 40 k-points, spin-polarised): 19 min on 16 vCPUs (AMD EPYC)."]}}